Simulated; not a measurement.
{"formula": "HfFeSi", "space_group": "P-62m", "property": "Bader charges", "method": {"name": "r²SCAN, with Bader's analysis of the density", "program": "our DFT code", "known_error": "In our tests on over 100 crystals, our DFT code's and VASP's mean charges of an element differed by 0.01 e in the median, and by about 0.3 e at most, in perchlorates, where our DFT code's match a calculation with all the electrons."}, "notes": ["Sites are numbered by element in the order of the structure's list, and are given only where an element's atoms differ by 0.05 e or more.", "A Bader charge is not an oxidation state: in a salt it's usually smaller, and in an alloy it also counts how the atoms share the space.", "Our own script averages the atoms' charges, and gives any maximum of the density on a bond between two like atoms of a non-metal or metalloid to those atoms.", "Electrons between the atoms, as in an electride, count as an atom's unless the density has a maximum there.", "The values leave out spin–orbit coupling.", "The remaining notes are on the crystal's structure and ground state.", "r²SCAN puts the magnetic metals Cr, Fe and Co too low in energy beside many of their compounds, so one that has been made can seem unstable, most of all where that element is among its competing phases.", "r²SCAN can give a metal moments that are too large, or that the real one lacks, and can choose the wrong order."], "caution": "The crystal's structure or ground state is in some doubt; see the notes after the results.", "values": {"mean_charges_e": {"Hf": 1.53, "Fe": -0.27, "Si": -1.26}, "charges_of_unlike_sites_e": {"Si1": -0.87, "Si2": -1.45}, "mean_basin_volumes_Å3": {"Hf": 13.2, "Fe": 13.6, "Si": 17.5}}, "structure": {"cell": {"a": 6.575, "c": 3.556}, "sites": [["Hf", "3f", 0.41, 0, 0], ["Fe", "3g", 0.7528, 0, 0.5], ["Si", "1a", 0, 0, 0], ["Si", "2d", "1/3", "2/3", 0.5]], "relaxed_in": "r²SCAN", "starting_structure": "a calculated one from the Alexandria database"}, "ground_state": {"method": "r²SCAN", "program": "our DFT code", "energy_above_hull_meV_per_atom": 16, "magnetic_order": "antiferromagnetic"}, "notes_on_the_results": {"notes": ["The remaining notes are on the crystal's structure and ground state.", "The crystal lies 16 meV per atom above another structure of this formula, one from our own calculations in space group Pnma.", "In its magnetic order, a distortion shifts atoms by up to 0.01 Å, which is averaged out in the structure that is given."]}, "run_times": {"this_property": ["Our DFT code, r²SCAN single point with Bader charges (18 atoms, 448 k-points, spin-polarised): 1.9 min on 16 vCPUs (AMD EPYC)."]}}